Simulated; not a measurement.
{"formula": "Ba11Cd6Sb12", "space_group": "C2/m", "property": "effective masses", "method": {"name": "r²SCAN+rVV10 without spin–orbit coupling or phonons, as the bare bands' conductivity masses, averaged over each edge's carriers at 300 K", "program": "The DFT code and BoltzTraP2 26.3.1", "known_error": "In our tests against HSE06 with spin–orbit coupling, r²SCAN's mean masses were 8% off for the electrons of 12 semiconductors and 13% off for the holes of nine, which were mostly too light."}, "notes": ["A carrier's mass is the harmonic mean over directions.", "The distance to the next band is the least at one k-point, among the states within 0.1 eV of the edge.", "Spin–orbit coupling on its heavy atoms can change the masses markedly.", "The remaining notes are on the crystal's structure and ground state.", "With spin–orbit coupling a gap in r²SCAN+rVV10 is usually too narrow, so it needn't be nearer the real one than the gap without."], "caution": "The crystal's structure or ground state is in some doubt; see the notes after the results.", "values": {"electron_mass_mₑ": 0.37, "electron_masses_by_direction_mₑ": {"along b": 0.2, "at 7° from c": 0.39, "at 7° from the normal to the bc plane": 1.8}, "electron_density_of_states_mass_mₑ": 0.44, "effective_density_of_conduction_states_at_300_K_per_cm3": 7.3e+18, "conduction_bottom_at": "Γ", "distance_to_the_next_conduction_band_eV": 0.05, "hole_mass_mₑ": 0.33, "hole_masses_by_direction_mₑ": {"along b": 0.14, "at 19° from the normal to the ab plane": 0.66, "at 19° from a": 1.4}, "hole_density_of_states_mass_mₑ": 0.45, "effective_density_of_valence_states_at_300_K_per_cm3": 7.6e+18, "valence_top_at": "Γ", "distance_to_the_next_valence_band_eV": 0.07}, "structure": {"cell": {"a": 34.201, "b": 4.913, "c": 13.239, "beta": 109.7}, "sites": [["Ba", "2a", 0, 0, 0], ["Ba", "4i", 0.0177, 0, 0.6792], ["Ba", "4i", 0.1134, 0, 0.5095], ["Ba", "4i", 0.126, 0, 0.0204], ["Ba", "4i", 0.1989, 0, 0.3466], ["Ba", "4i", 0.2806, 0, 0.134], ["Cd", "4i", 0.2182, 0, 0.6717], ["Cd", "4i", 0.4007, 0, 0.2541], ["Cd", "4i", 0.4542, 0, 0.7612], ["Sb", "4i", 0.0862, 0, 0.2361], ["Sb", "4i", 0.1468, 0, 0.7829], ["Sb", "4i", 0.2934, 0, 0.8562], ["Sb", "4i", 0.3072, 0, 0.455], ["Sb", "4i", 0.4535, 0, 0.1201], ["Sb", "4i", 0.4579, 0, 0.493]], "relaxed_in": "r²SCAN+rVV10", "starting_structure": "a calculated one from the Materials Project"}, "ground_state": {"method": "r²SCAN+rVV10", "program": "dft", "energy_above_hull_meV_per_atom": 0, "magnetic_order": "none"}, "notes_on_the_results": {"notes": ["The remaining notes are on the crystal's structure and ground state.", "The ground state's band edges weren't searched for again with spin–orbit coupling, so its gap with that may be too wide.", "In r²SCAN+rVV10, a gap as narrow as this crystal's is often half the real one, or less."]}, "run_times": {"this_property": ["r²SCAN+rVV10 single point with band energies, 6 runs (29 atoms, 40 k-points): from 19 s (bands at 20 k-points) to 4.2 min (bands at 320 k-points) on 16 vCPUs (AMD EPYC), summing to 13 min.", "BoltzTraP2, band interpolation and Boltzmann transport (29 atoms, 10 bands, 508 irreducible k-points): 9 s on 4 vCPUs (AMD EPYC).", "Together these used 3.5 vCPU-hours."]}}